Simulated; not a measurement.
{"formula": "RaCuP2O7", "space_group": "P-1", "property": "magnetic ground state among collinear orders", "method": {"name": "r²SCAN+U (U = 3 eV on Cu)", "program": "dft", "known_error": "It can choose the wrong order, or give one to a crystal that really has none, and on three antiferromagnets of divalent Cu in our tests, r²SCAN with a U made the strongest coupling 1.3 to 1.9 times the measured one."}, "notes": ["The moments are spins alone, and a site's is that within a sphere whose radius is about 0.4 of its atom's shortest bond.", "A label such as O1 counts that element's sites, in the structure's order.", "The values with spin–orbit coupling rest on a further run, with no atom moved and the spins started along c. All the others leave it out.", "Nearly all the compounds of Ra from which the hull is built are copies of like elements' compounds, so a missing competing phase is likelier than usual.", "In our tests on ten oxides and oxychlorides of divalent Cu, the gap in r²SCAN with a U missed measured ones by 0.4 eV on average, and was from 1.0 too narrow to 0.4 too wide."], "caution": "Some of these results are doubtful; see the notes after them.", "values": {"magnetic_order": "antiferromagnetic", "kind_of_order_is_decided_in_this_method": true, "net_moment_μB_per_formula_unit": 0.0, "site_moments_μB": {"Cu": [0.75, -0.75], "O1": [0.04, -0.04], "O2": [0.04, -0.04], "O6": [0.04, -0.04], "O7": [0.04, -0.04]}, "with_spin_orbit": {"sizes_of_spin_moments_μB": {"Cu": 0.75}}, "without_it_on_the_same_k_points": {"sizes_of_spin_moments_μB": {"Cu": 0.75}}, "list_of_orders": [{"order": "the ground state's order (spins opposed in none of the Cu–Cu pairs at 3.32 Å, all at 4.52 Å, all at 5.84 Å and none at 6.34 Å)", "energy_meV_per_magnetic_atom": -7.9}, {"order": "spins opposed in none of the Cu–Cu pairs at 3.32 Å, all at 4.52 Å, all at 5.84 Å and all at 6.34 Å", "energy_meV_per_magnetic_atom": -7.9}, {"order": "spins opposed in none of the Cu–Cu pairs at 3.32 Å, all at 4.52 Å, none at 5.84 Å and none at 6.34 Å", "energy_meV_per_magnetic_atom": -7.9}, {"order": "spins opposed in none of the Cu–Cu pairs at 3.32 Å, all at 4.52 Å, none at 5.84 Å and all at 6.34 Å", "energy_meV_per_magnetic_atom": -7.8}, {"order": "spins opposed in all of the Cu–Cu pairs at 3.32 Å, none at 4.52 Å, all at 5.84 Å and none at 6.34 Å", "energy_meV_per_magnetic_atom": -7.8}, {"order": "parallel spins", "energy_meV_per_magnetic_atom": 0}]}, "structure": {"cell": {"a": 5.247, "b": 7.544, "c": 7.763, "alpha": 102.78, "beta": 90.96, "gamma": 95.61}, "sites": [["Ra", "2i", 0.1998, 0.2757, 0.4267], ["Cu", "2i", 0.1821, 0.139, 0.9027], ["P", "2i", 0.2902, 0.696, 0.9033], ["P", "2i", 0.3051, 0.7648, 0.2751], ["O", "2i", 0.081, 0.8838, 0.2888], ["O", "2i", 0.0926, 0.8376, 0.919], ["O", "2i", 0.2265, 0.5381, 0.7505], ["O", "2i", 0.2709, 0.624, 0.0851], ["O", "2i", 0.2929, 0.6545, 0.4152], ["O", "2i", 0.4363, 0.1205, 0.718], ["O", "2i", 0.4364, 0.2122, 0.0963]], "relaxed_in": "r²SCAN+U (U = 3 eV on Cu)", "starting_structure": "a guess, made by putting other elements into another crystal's structure, with its cell estimated from like compounds, by learned potentials and a fit to DFT's volumes"}, "ground_state": {"method": "r²SCAN+U", "program": "dft", "energy_above_hull_meV_per_atom": 0}, "notes_on_the_results": {"notes": ["By their coarse meshes of k-points, the list's energies can be several meV off.", "Spins are parallel out to 3.32 Å, and opposed in all of the Cu–Cu pairs at 4.52 Å and in all at 5.25 Å. The spins form alternating (1 −1 0) layers, 4.5 Å apart.", "This is the lowest state found from 17 collinear starts. The list's distances and energies, per Cu, are from rougher runs with fewer k-points, on the structure relaxed from parallel spins. With the full k-points, and relaxed only where that promised a gain, this state lies 7.9 meV per Cu below parallel spins. Relaxing this order promised next to no gain, so its structure is the one to which the parallel start relaxed. The list leaves out further states, from −7.7 up.", "The electrons with a U may settle in several states, and this is the lowest that a search found in this cell."]}}